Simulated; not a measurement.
{"formula": "Y8CuSe4S3", "space_group": "R-3m", "property": "orbital make-up of the electronic states", "method": {"name": "r²SCAN, with Löwdin's projections of the states", "program": "our DFT code", "known_error": "In our tests on 61 crystals, our DFT code and VASP agreed within 0.05 eV on a centre and 1 point on a share nine times in ten, but another choice of orbitals often changes a share by 10 to 60% of itself, and typically moves a centre by 0.1 eV, or by 0.3 for an early metal's d and 0.7 for a metal's p."}, "notes": ["Our DFT code projects the states on free atoms' orbitals, made orthogonal by Löwdin's method, and our own script averages over energy, so counts and shares are approximate.", "A shell's centre is the mean energy of the middle 80% of its filled states, over all its element's atoms, and its marks are the means around their 10% and 90% points. Its count includes its share of the bonds, so a formally empty shell has one too.", "Energies are from the Fermi level, and states are counted down to −12 eV, or −17 for Y 4d, Se 4p and S 3p. A shell may have gaps between its marks, so its centre is a mean and needn't be a level. Weight in a distant band can pull a mark far out, and the centre too.", "Densities of states are of both spins, and are converged to about 5%, except beside narrow peaks and in dips. Those at the Fermi level are averaged over about 0.1 eV, so beside a steep edge they take in its tail.", "The rest of the states lies in shells that aren't named, such as most elements' outer s, or in no orbital, as between the atoms. Most metals' empty p shells aren't projected on, so their neighbours' counts and shares take in part of that weight.", "The d shell of Y is wide enough to take in part of the neighbours' states, so its weight in the filled states and at the Fermi level can be too high.", "These states are calculated without spin–orbit coupling, which would split Se 4p."], "structure": {"cell": {"a": 7.99, "c": 19.879}, "sites": [["Y", "6c", 0, 0, 0.2567], ["Y", "18h", 0.1634, 0.8366, 0.077], ["Cu", "3a", 0, 0, 0], ["Se", "3b", 0, 0, 0.5], ["Se", "9d", 0.5, 0, 0.5], ["S", "9e", 0.5, 0, 0]], "relaxed_in": "r²SCAN", "starting_structure": "a calculated one from the Alexandria database"}, "values": {"filled_shells": {"Y 4d": {"electrons_per_atom": 2.2, "centre_eV": null, "lower_mark_eV": null, "upper_mark_eV": -0.4}, "Cu 3d": {"electrons_per_atom": 9.6, "centre_eV": -3.53, "lower_mark_eV": -3.7, "upper_mark_eV": -3.4}, "Se 4p": {"electrons_per_atom": 4.6, "centre_eV": -4.88, "lower_mark_eV": -6.1, "upper_mark_eV": -3.9}, "S 3p": {"electrons_per_atom": 4.6, "centre_eV": -5.47, "lower_mark_eV": -6.4, "upper_mark_eV": -4.4}}, "states_at_the_fermi_level_per_eV_per_atom": 0.57, "mean_states_per_eV_per_atom_in_ranges_from_the_fermi_level": {"−1.5 to 0 eV": 0.38, "−0.3 to 0 eV": 0.36, "0 to 0.3 eV": 0.46, "0 to 1.5 eV": 0.53}, "shares_at_the_fermi_level_percent": {"Y 4d": 79, "Se 4p": 5, "S 3p": 2, "Cu 3d": 1, "the rest": 12}, "states_at_the_fermi_level_per_eV_per_atom_of_its_element": {"Y 4d": 0.91, "Cu 3d": 0.11, "Se 4p": 0.12, "S 3p": 0.066}}, "ground_state": {"method": "r²SCAN", "program": "our DFT code", "energy_above_hull_meV_per_atom": 8, "magnetic_order": "none"}, "notes_on_the_results": {"notes": ["Part of Y 4d lies far down, among the s bands, which pull its lower mark down to −9.9 eV, and can pull its centre too, which comes out at −3.34 eV, so neither is given as a value.", "Within 1.5 eV of the Fermi level the density of states, per eV and atom and averaged over about 0.1 eV, is highest (0.77) at +1.40 eV. Within 1.5 eV of the Fermi level it is lowest (0.036) at the lower end of that range."]}, "run_times": {"this_property": ["Our DFT code, r²SCAN single point with density of states (16 atoms, 6×6×6 k-mesh, 10×10×10 k-mesh for the density of states): 41 s on 16 vCPUs (AMD EPYC)."]}}